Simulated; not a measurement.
{"series": "the step X–H + HF → X–F + H₂ (X is the site's own atom), at the dangling bonds in a stack of SiO₂ on Si(001) (model 2)", "what_changes": "the site", "about": "These values are gathered from the members' own records, and the series may have further members that aren't given here. A pair of members is compared in the methods that have both. The methods disagree on it if two put it in opposite orders, each by more than any stated margin, and it's otherwise too close to tell if one is within that margin. Signs are counted likewise. A percentage is null where the mean size is within the margin. Agreement between methods doesn't show that they're right.", "quantities": [{"quantity": "the barrier from the start, in eV", "methods_and_checks": ["Plane-wave PAW DFT, with waves that fade out about a cutoff of 510 eV and end at 561, the one k-point (¼, ¼, ¼) and 0.01 eV of Gaussian smearing. A learned potential proposed each route, and r²SCAN and HSE06 each relaxed its ends and its elastic band, unless a member's note says otherwise. The other hybrids are single points on HSE06's path, and the other functionals on r²SCAN's. Each member has its own lowest route, so the partner atoms can differ, as well as what the series changes. A route has a start and an end. Each is this route's own local minimum, with the reactants or the products side by side, and their lowest form can lie well under it. A site alone was relaxed once from the clean stack's structure, with no search for lower forms. Against 10 measured activation energies of H₂'s reaction with dangling bonds and of the H's loss, with zero-point terms, HSE06 was 0.35 eV off on average (16% of their size). That missed our marks, but beat predicting no change between like cases. The others' mean misses were: HISS 0.36 eV (17%), r²SCAN 0.39 eV (18%). At the Si and Ge of a channel, its barriers counted from H₂ in the gas were on average 0.33 eV too low (21%), and its energies to free an H atom 0.48 eV too high (18%). Some of the measured barriers count from H₂ dissolved in the oxide, which could move that first error by 0.1 eV (6%) either way. Those are all in Si, SiGe, SiC or SiO₂, and no other material's, passivant's or step's energy was checked."], "members": [{"member": "a dangling bond on Si, backed by three O, at H141, 2.6 Å into the amorphous SiO₂ from interface 1, Si(001) under SiO₂", "HSE06": 1.65, "HISS": 1.71, "r²SCAN": 1.52, "r²SCAN+rVV10": 1.51, "RPBE": 1.75}, {"member": "a dangling bond on Si, backed by three Si (a centre of the Pb family), at H136, 1.2 Å into the Si from interface 2, Si(001) under SiO₂", "note": "In HSE06 the path passes a well of at least 0.23 eV, so it is more than one step, and only one of its tops was climbed. In r²SCAN another route's end, with the products placed otherwise, lies 0.16 eV under this one's, so the barrier from there is that much higher.", "HSE06": 1.65, "HISS": 1.76, "r²SCAN": 1.57, "r²SCAN+rVV10": 1.57, "RPBE": 1.45}, {"member": "a dangling bond on Si, backed by two O and one Si, at H134, 0.9 Å into the amorphous SiO₂ from interface 1, Si(001) under SiO₂", "note": "In r²SCAN another route's start, with the reactants placed otherwise, lies 0.21 eV under this one's, so the barrier from there is that much higher.", "HSE06": 1.3, "HISS": 1.38, "r²SCAN": 1.14, "r²SCAN+rVV10": 1.12, "RPBE": 1.26}], "agreement": {"margin": 0.05, "all methods": {"on_each_member's_sign": {"agree": 3, "disagree": 0}, "on_each_pair's_order": {"agree": 2, "disagree": 1}}, "HISS against HSE06": {"on_each_member's_sign": {"agree": 3, "disagree": 0}, "on_each_pair's_order": {"agree": 2, "disagree": 0, "too_close_to_tell": 1}, "mean_difference": 0.0833, "mean_absolute_difference_as_percent_of_the_mean_size": 5.4, "mean_absolute_difference_in_changes_between_members_as_percent_of_their_mean_size": 14.3}, "r²SCAN against HSE06": {"on_each_member's_sign": {"agree": 3, "disagree": 0}, "on_each_pair's_order": {"agree": 2, "disagree": 0, "too_close_to_tell": 1}, "mean_difference": -0.123, "mean_absolute_difference_as_percent_of_the_mean_size": 8.0, "mean_absolute_difference_in_changes_between_members_as_percent_of_their_mean_size": 22.9}, "r²SCAN+rVV10 against HSE06": {"on_each_member's_sign": {"agree": 3, "disagree": 0}, "on_each_pair's_order": {"agree": 2, "disagree": 0, "too_close_to_tell": 1}, "mean_difference": -0.133, "mean_absolute_difference_as_percent_of_the_mean_size": 8.7, "mean_absolute_difference_in_changes_between_members_as_percent_of_their_mean_size": 28.6}, "RPBE against HSE06": {"on_each_member's_sign": {"agree": 3, "disagree": 0}, "on_each_pair's_order": {"agree": 2, "disagree": 0, "too_close_to_tell": 1}, "mean_difference": -0.0467, "mean_absolute_difference_as_percent_of_the_mean_size": 7.4, "mean_absolute_difference_in_changes_between_members_as_percent_of_their_mean_size": 85.7}}}, {"quantity": "the reverse barrier, in eV", "methods_and_checks": ["Plane-wave PAW DFT, with waves that fade out about a cutoff of 510 eV and end at 561, the one k-point (¼, ¼, ¼) and 0.01 eV of Gaussian smearing. A learned potential proposed each route, and r²SCAN and HSE06 each relaxed its ends and its elastic band, unless a member's note says otherwise. The other hybrids are single points on HSE06's path, and the other functionals on r²SCAN's. Each member has its own lowest route, so the partner atoms can differ, as well as what the series changes. A route has a start and an end. Each is this route's own local minimum, with the reactants or the products side by side, and their lowest form can lie well under it. A site alone was relaxed once from the clean stack's structure, with no search for lower forms. Against 10 measured activation energies of H₂'s reaction with dangling bonds and of the H's loss, with zero-point terms, HSE06 was 0.35 eV off on average (16% of their size). That missed our marks, but beat predicting no change between like cases. The others' mean misses were: HISS 0.36 eV (17%), r²SCAN 0.39 eV (18%). At the Si and Ge of a channel, its barriers counted from H₂ in the gas were on average 0.33 eV too low (21%), and its energies to free an H atom 0.48 eV too high (18%). Some of the measured barriers count from H₂ dissolved in the oxide, which could move that first error by 0.1 eV (6%) either way. Those are all in Si, SiGe, SiC or SiO₂, and no other material's, passivant's or step's energy was checked."], "members": [{"member": "a dangling bond on Si, backed by three O, at H141, 2.6 Å into the amorphous SiO₂ from interface 1, Si(001) under SiO₂", "HSE06": 2.75, "HISS": 2.9, "r²SCAN": 2.78, "r²SCAN+rVV10": 2.78, "RPBE": 2.71}, {"member": "a dangling bond on Si, backed by three Si (a centre of the Pb family), at H136, 1.2 Å into the Si from interface 2, Si(001) under SiO₂", "note": "In HSE06 the path passes a well of at least 0.23 eV, so it is more than one step, and only one of its tops was climbed. In r²SCAN another route's end, with the products placed otherwise, lies 0.16 eV under this one's, so the barrier from there is that much higher.", "HSE06": 1.88, "HISS": 2.03, "r²SCAN": 1.86, "r²SCAN+rVV10": 1.85, "RPBE": 1.72}, {"member": "a dangling bond on Si, backed by two O and one Si, at H134, 0.9 Å into the amorphous SiO₂ from interface 1, Si(001) under SiO₂", "note": "In r²SCAN another route's start, with the reactants placed otherwise, lies 0.21 eV under this one's, so the barrier from there is that much higher.", "HSE06": 2.66, "HISS": 2.79, "r²SCAN": 2.6, "r²SCAN+rVV10": 2.58, "RPBE": 2.64}], "agreement": {"margin": 0.05, "all methods": {"on_each_member's_sign": {"agree": 3, "disagree": 0}, "on_each_pair's_order": {"agree": 3, "disagree": 0}}, "HISS against HSE06": {"on_each_member's_sign": {"agree": 3, "disagree": 0}, "on_each_pair's_order": {"agree": 3, "disagree": 0}, "mean_difference": 0.143, "mean_absolute_difference_as_percent_of_the_mean_size": 5.9, "mean_absolute_difference_in_changes_between_members_as_percent_of_their_mean_size": 2.3}, "r²SCAN against HSE06": {"on_each_member's_sign": {"agree": 3, "disagree": 0}, "on_each_pair's_order": {"agree": 3, "disagree": 0}, "mean_difference": -0.0167, "mean_absolute_difference_as_percent_of_the_mean_size": 1.5, "mean_absolute_difference_in_changes_between_members_as_percent_of_their_mean_size": 10.3}, "r²SCAN+rVV10 against HSE06": {"on_each_member's_sign": {"agree": 3, "disagree": 0}, "on_each_pair's_order": {"agree": 3, "disagree": 0}, "mean_difference": -0.0267, "mean_absolute_difference_as_percent_of_the_mean_size": 1.9, "mean_absolute_difference_in_changes_between_members_as_percent_of_their_mean_size": 12.6}, "RPBE against HSE06": {"on_each_member's_sign": {"agree": 3, "disagree": 0}, "on_each_pair's_order": {"agree": 3, "disagree": 0}, "mean_difference": -0.0733, "mean_absolute_difference_as_percent_of_the_mean_size": 3.0, "mean_absolute_difference_in_changes_between_members_as_percent_of_their_mean_size": 16.1}}}, {"quantity": "the reaction energy, in eV", "methods_and_checks": ["Plane-wave PAW DFT, with waves that fade out about a cutoff of 510 eV and end at 561, the one k-point (¼, ¼, ¼) and 0.01 eV of Gaussian smearing. A learned potential proposed each route, and r²SCAN and HSE06 each relaxed its ends and its elastic band, unless a member's note says otherwise. The other hybrids are single points on HSE06's path, and the other functionals on r²SCAN's. Each member has its own lowest route, so the partner atoms can differ, as well as what the series changes. A route has a start and an end. Each is this route's own local minimum, with the reactants or the products side by side, and their lowest form can lie well under it. A site alone was relaxed once from the clean stack's structure, with no search for lower forms. Against 10 measured activation energies of H₂'s reaction with dangling bonds and of the H's loss, with zero-point terms, HSE06 was 0.35 eV off on average (16% of their size). That missed our marks, but beat predicting no change between like cases. The others' mean misses were: HISS 0.36 eV (17%), r²SCAN 0.39 eV (18%). At the Si and Ge of a channel, its barriers counted from H₂ in the gas were on average 0.33 eV too low (21%), and its energies to free an H atom 0.48 eV too high (18%). Some of the measured barriers count from H₂ dissolved in the oxide, which could move that first error by 0.1 eV (6%) either way. Those are all in Si, SiGe, SiC or SiO₂, and no other material's, passivant's or step's energy was checked."], "members": [{"member": "a dangling bond on Si, backed by three O, at H141, 2.6 Å into the amorphous SiO₂ from interface 1, Si(001) under SiO₂", "HSE06": -1.1, "HISS": -1.19, "r²SCAN": -1.27, "r²SCAN+rVV10": -1.28, "RPBE": -0.96}, {"member": "a dangling bond on Si, backed by three Si (a centre of the Pb family), at H136, 1.2 Å into the Si from interface 2, Si(001) under SiO₂", "note": "In HSE06 the path passes a well of at least 0.23 eV, so it is more than one step, and only one of its tops was climbed. In r²SCAN another route's end, with the products placed otherwise, lies 0.16 eV under this one's, so the barrier from there is that much higher.", "HSE06": -0.23, "HISS": -0.27, "r²SCAN": -0.29, "r²SCAN+rVV10": -0.28, "RPBE": -0.27}, {"member": "a dangling bond on Si, backed by two O and one Si, at H134, 0.9 Å into the amorphous SiO₂ from interface 1, Si(001) under SiO₂", "note": "In r²SCAN another route's start, with the reactants placed otherwise, lies 0.21 eV under this one's, so the barrier from there is that much higher.", "HSE06": -1.36, "HISS": -1.41, "r²SCAN": -1.46, "r²SCAN+rVV10": -1.46, "RPBE": -1.38}], "agreement": {"margin": 0.05, "all methods": {"on_each_member's_sign": {"agree": 3, "disagree": 0}, "on_each_pair's_order": {"agree": 3, "disagree": 0}}, "HISS against HSE06": {"on_each_member's_sign": {"agree": 3, "disagree": 0}, "on_each_pair's_order": {"agree": 3, "disagree": 0}, "mean_difference": -0.06, "mean_absolute_difference_as_percent_of_the_mean_size": 6.7, "mean_absolute_difference_in_changes_between_members_as_percent_of_their_mean_size": 4.4}, "r²SCAN against HSE06": {"on_each_member's_sign": {"agree": 3, "disagree": 0}, "on_each_pair's_order": {"agree": 3, "disagree": 0}, "mean_difference": -0.11, "mean_absolute_difference_as_percent_of_the_mean_size": 12.3, "mean_absolute_difference_in_changes_between_members_as_percent_of_their_mean_size": 9.7}, "r²SCAN+rVV10 against HSE06": {"on_each_member's_sign": {"agree": 3, "disagree": 0}, "on_each_pair's_order": {"agree": 3, "disagree": 0}, "mean_difference": -0.11, "mean_absolute_difference_as_percent_of_the_mean_size": 12.3, "mean_absolute_difference_in_changes_between_members_as_percent_of_their_mean_size": 11.5}, "RPBE against HSE06": {"on_each_member's_sign": {"agree": 3, "disagree": 0}, "on_each_pair's_order": {"agree": 3, "disagree": 0}, "mean_difference": 0.0267, "mean_absolute_difference_as_percent_of_the_mean_size": 7.4, "mean_absolute_difference_in_changes_between_members_as_percent_of_their_mean_size": 15.9}}}, {"quantity": "the top's height over the separated reactants, with the site neutral, any molecule in the gas and any carrier at the band edge of Si, in eV", "methods_and_checks": ["Plane-wave PAW DFT, with waves that fade out about a cutoff of 510 eV and end at 561, the one k-point (¼, ¼, ¼) and 0.01 eV of Gaussian smearing. A learned potential proposed each route, and r²SCAN and HSE06 each relaxed its ends and its elastic band, unless a member's note says otherwise. The other hybrids are single points on HSE06's path, and the other functionals on r²SCAN's. Each member has its own lowest route, so the partner atoms can differ, as well as what the series changes. A route has a start and an end. Each is this route's own local minimum, with the reactants or the products side by side, and their lowest form can lie well under it. A site alone was relaxed once from the clean stack's structure, with no search for lower forms. Against 10 measured activation energies of H₂'s reaction with dangling bonds and of the H's loss, with zero-point terms, HSE06 was 0.35 eV off on average (16% of their size). That missed our marks, but beat predicting no change between like cases. The others' mean misses were: HISS 0.36 eV (17%), r²SCAN 0.39 eV (18%). At the Si and Ge of a channel, its barriers counted from H₂ in the gas were on average 0.33 eV too low (21%), and its energies to free an H atom 0.48 eV too high (18%). Some of the measured barriers count from H₂ dissolved in the oxide, which could move that first error by 0.1 eV (6%) either way. Those are all in Si, SiGe, SiC or SiO₂, and no other material's, passivant's or step's energy was checked."], "members": [{"member": "a dangling bond on Si, backed by three O, at H141, 2.6 Å into the amorphous SiO₂ from interface 1, Si(001) under SiO₂", "HSE06": 1.51, "HISS": 1.56, "r²SCAN": 1.26, "r²SCAN+rVV10": 1.12, "RPBE": 1.78}, {"member": "a dangling bond on Si, backed by three Si (a centre of the Pb family), at H136, 1.2 Å into the Si from interface 2, Si(001) under SiO₂", "note": "In HSE06 the path passes a well of at least 0.23 eV, so it is more than one step, and only one of its tops was climbed. In r²SCAN another route's end, with the products placed otherwise, lies 0.16 eV under this one's, so the barrier from there is that much higher.", "HSE06": 1.78, "HISS": 1.84, "r²SCAN": 1.48, "r²SCAN+rVV10": 1.32, "RPBE": 1.96}, {"member": "a dangling bond on Si, backed by two O and one Si, at H134, 0.9 Å into the amorphous SiO₂ from interface 1, Si(001) under SiO₂", "note": "In r²SCAN another route's start, with the reactants placed otherwise, lies 0.21 eV under this one's, so the barrier from there is that much higher.", "HSE06": 1.42, "HISS": 1.47, "r²SCAN": 1.1, "r²SCAN+rVV10": 0.94, "RPBE": 1.61}], "agreement": {"margin": 0.05, "all methods": {"on_each_member's_sign": {"agree": 3, "disagree": 0}, "on_each_pair's_order": {"agree": 3, "disagree": 0}}, "HISS against HSE06": {"on_each_member's_sign": {"agree": 3, "disagree": 0}, "on_each_pair's_order": {"agree": 3, "disagree": 0}, "mean_difference": 0.0533, "mean_absolute_difference_as_percent_of_the_mean_size": 3.4, "mean_absolute_difference_in_changes_between_members_as_percent_of_their_mean_size": 2.8}, "r²SCAN against HSE06": {"on_each_member's_sign": {"agree": 3, "disagree": 0}, "on_each_pair's_order": {"agree": 3, "disagree": 0}, "mean_difference": -0.29, "mean_absolute_difference_as_percent_of_the_mean_size": 18.5, "mean_absolute_difference_in_changes_between_members_as_percent_of_their_mean_size": 19.4}, "r²SCAN+rVV10 against HSE06": {"on_each_member's_sign": {"agree": 3, "disagree": 0}, "on_each_pair's_order": {"agree": 3, "disagree": 0}, "mean_difference": -0.443, "mean_absolute_difference_as_percent_of_the_mean_size": 28.2, "mean_absolute_difference_in_changes_between_members_as_percent_of_their_mean_size": 25.0}, "RPBE against HSE06": {"on_each_member's_sign": {"agree": 3, "disagree": 0}, "on_each_pair's_order": {"agree": 3, "disagree": 0}, "mean_difference": 0.213, "mean_absolute_difference_as_percent_of_the_mean_size": 13.6, "mean_absolute_difference_in_changes_between_members_as_percent_of_their_mean_size": 25.0}}}, {"quantity": "the reaction energy between the separated reactants and products, in eV", "methods_and_checks": ["Plane-wave PAW DFT, with waves that fade out about a cutoff of 510 eV and end at 561, the one k-point (¼, ¼, ¼) and 0.01 eV of Gaussian smearing. A learned potential proposed each route, and r²SCAN and HSE06 each relaxed its ends and its elastic band, unless a member's note says otherwise. The other hybrids are single points on HSE06's path, and the other functionals on r²SCAN's. Each member has its own lowest route, so the partner atoms can differ, as well as what the series changes. A route has a start and an end. Each is this route's own local minimum, with the reactants or the products side by side, and their lowest form can lie well under it. A site alone was relaxed once from the clean stack's structure, with no search for lower forms. Against 10 measured activation energies of H₂'s reaction with dangling bonds and of the H's loss, with zero-point terms, HSE06 was 0.35 eV off on average (16% of their size). That missed our marks, but beat predicting no change between like cases. The others' mean misses were: HISS 0.36 eV (17%), r²SCAN 0.39 eV (18%). At the Si and Ge of a channel, its barriers counted from H₂ in the gas were on average 0.33 eV too low (21%), and its energies to free an H atom 0.48 eV too high (18%). Some of the measured barriers count from H₂ dissolved in the oxide, which could move that first error by 0.1 eV (6%) either way. Those are all in Si, SiGe, SiC or SiO₂, and no other material's, passivant's or step's energy was checked."], "members": [{"member": "a dangling bond on Si, backed by three O, at H141, 2.6 Å into the amorphous SiO₂ from interface 1, Si(001) under SiO₂", "HSE06": -1.3, "HISS": -1.38, "r²SCAN": -1.52, "r²SCAN+rVV10": -1.57, "RPBE": -1.16}, {"member": "a dangling bond on Si, backed by three Si (a centre of the Pb family), at H136, 1.2 Å into the Si from interface 2, Si(001) under SiO₂", "note": "In HSE06 the path passes a well of at least 0.23 eV, so it is more than one step, and only one of its tops was climbed. In r²SCAN another route's end, with the products placed otherwise, lies 0.16 eV under this one's, so the barrier from there is that much higher.", "HSE06": -0.57, "HISS": -0.62, "r²SCAN": -0.8, "r²SCAN+rVV10": -0.85, "RPBE": -0.51}, {"member": "a dangling bond on Si, backed by two O and one Si, at H134, 0.9 Å into the amorphous SiO₂ from interface 1, Si(001) under SiO₂", "note": "In r²SCAN another route's start, with the reactants placed otherwise, lies 0.21 eV under this one's, so the barrier from there is that much higher.", "HSE06": -1.26, "HISS": -1.32, "r²SCAN": -1.47, "r²SCAN+rVV10": -1.52, "RPBE": -1.17}], "agreement": {"margin": 0.05, "all methods": {"on_each_member's_sign": {"agree": 3, "disagree": 0}, "on_each_pair's_order": {"agree": 2, "disagree": 0, "too_close_to_tell": 1}}, "HISS against HSE06": {"on_each_member's_sign": {"agree": 3, "disagree": 0}, "on_each_pair's_order": {"agree": 2, "disagree": 0, "too_close_to_tell": 1}, "mean_difference": -0.0633, "mean_absolute_difference_as_percent_of_the_mean_size": 6.1, "mean_absolute_difference_in_changes_between_members_as_percent_of_their_mean_size": 4.1}, "r²SCAN against HSE06": {"on_each_member's_sign": {"agree": 3, "disagree": 0}, "on_each_pair's_order": {"agree": 2, "disagree": 0, "too_close_to_tell": 1}, "mean_difference": -0.22, "mean_absolute_difference_as_percent_of_the_mean_size": 21.1, "mean_absolute_difference_in_changes_between_members_as_percent_of_their_mean_size": 2.7}, "r²SCAN+rVV10 against HSE06": {"on_each_member's_sign": {"agree": 3, "disagree": 0}, "on_each_pair's_order": {"agree": 2, "disagree": 0, "too_close_to_tell": 1}, "mean_difference": -0.27, "mean_absolute_difference_as_percent_of_the_mean_size": 25.9, "mean_absolute_difference_in_changes_between_members_as_percent_of_their_mean_size": 2.7}, "RPBE against HSE06": {"on_each_member's_sign": {"agree": 3, "disagree": 0}, "on_each_pair's_order": {"agree": 2, "disagree": 0, "too_close_to_tell": 1}, "mean_difference": 0.0967, "mean_absolute_difference_as_percent_of_the_mean_size": 9.3, "mean_absolute_difference_in_changes_between_members_as_percent_of_their_mean_size": 11.0}}}]}